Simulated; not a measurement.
{"formula": "BeGeAs2", "space_group": "I-42d", "property": "point defect", "of": {"defect": "As on Ge's site"}, "method": {"name": "r²SCAN supercell at one k-point, searched from several starting structures in PBEsol, corrected for its size, and set against HSE06's band edges", "program": "VASP 6.6.1, with our DFT code for the band edges and the permittivity, and pydefect 0.10.1 for the correction", "known_error": "This sort of defect wasn't checked systematically, but donors' levels deeper than 0.1 eV were 0.4 eV from measured ones on average, and anion vacancies' 0.6 eV; formation energies were 0.5 eV off for Schottky and Frenkel pairs, nearly all in halides, and a like calculation of neutral oxygen vacancies was 0.8 eV off."}, "notes": ["Charges from +1 to −1 were calculated, in a supercell of 48 atoms whose images lie 10.1 Å apart. There, at one mean-value k-point, away from Γ, VASP relaxed eight defect structures with PBEsol, and then, with r²SCAN, the best at each charge that the defect held. A relaxation stops, often at its first step in the second functional, once it is predicted to gain under 4 meV more in the first or 8 meV in the second, and that gain is counted. One that runs out of steps may have up to 50 meV left. The size correction (after Kumagai and Oba) uses a static permittivity of 12.1 to 12.3 by axis.", "Only the nearest neighbours are listed, so longer bonds may be left out."], "caution": "Some of these results are doubtful; see the notes after them.", "structure": {"cell": {"a": 5.4, "c": 10.849}, "sites": [["Be", "4a", 0, 0, 0], ["Ge", "4b", 0, 0, 0.5], ["As", "8d", 0.2217, 0.25, 0.125]], "relaxed_in": "r²SCAN", "starting_structure": "a calculated one from the Materials Project"}, "values": {"host_band_gap_eV": 1.3, "stable_charges": [1, 0], "transition_levels": [{"charges": "+1/0", "above_valence_band_eV": 0.75, "below_conduction_band_eV": 0.55}], "formation_energy_with_fermi_level_at_valence_band_top_eV": {"+1": 0.19, "0": 0.94}, "formation_energy_with_fermi_level_in_mid_gap_eV": 0.84, "growth_for_these_energies": {"favours_the_defect": "most", "chemical_potentials_from_elements_at_0_K_eV": {"As": 0.0, "Ge": -0.26}, "in_equilibrium_with": ["elemental As", "solid BeAs₂ (structure by analogy)"]}, "opposite_growth": {"chemical_potentials_from_elements_at_0_K_eV": {"As": -0.49, "Ge": 0.0}, "in_equilibrium_with": ["elemental Be", "elemental Ge"], "adds_to_formation_energy_eV": 0.75}, "unpaired_electrons": {"+1": 0, "0": 1}, "capture_of_a_carrier": {"charge_before": 0, "captures": "hole", "zero_phonon_line_eV": 0.75, "relaxation_energy_eV": 0.13, "mean_phonon_energy_meV": 29, "huang_rhys_factor": 4.4, "classical_barrier_to_nonradiative_capture_eV": 0.74, "emission_peak_if_radiative_eV": 0.62, "emission_width_at_300_K_eV": 0.2}}, "ground_state": {"method": "r²SCAN", "program": "our DFT code", "energy_above_hull_meV_per_atom": 0, "magnetic_order": "none"}, "notes_on_the_results": {"notes": ["Aligned by the mean electrostatic potential, HSE06's valence-band top lies 0.19 eV below r²SCAN's, and its conduction-band bottom 0.18 eV above r²SCAN's, whose gap is 0.92 eV with the supercell's settings. Unless it is said below, a deep level stays put while those edges move, so its depth changes by that edge's shift.", "No negative state was found to be stable in the gap (though the crossing (0/−1) lies only 0.16 eV inside the conduction band).", "At a charge of +1, it has 4 As at 2.45 Å, where Ge had 4 As at 2.43 Å. At a charge of 0, with one unpaired electron and 71% of the atoms' spin on five As, it has 4 As at 2.52 Å, where Ge had 4 As at 2.43 Å.", "At a charge of 0 the defect can capture a hole from the valence-band top, which frees 0.75 eV. The atoms then move, by 1.5 amu^½ Å in mass-weighted distance, and give 0.13 eV to phonons, so the emission peaks at 0.62 eV. By the forces that set off that motion, the phonons' mean energy is 29 meV, and so the Huang–Rhys factor is 4.4. That makes the band 0.15 eV wide at half its height in the cold, and 0.20 eV at 300 K. The two states' parabolas cross 0.74 eV up, which is the classical barrier to capture without light. Any error in HSE06's gap passes into these energies. Stiff modes rule the phonons' mean energy, so the Huang–Rhys factor is a lower bound. In our tests in GaN, this method's emission peaks were 0.15 to 0.9 eV too low.", "At a charge of −1 the extra electrons spread widely from each of the search's usual starting structures that settled in PBEsol, whose conduction band lies too low. So four distorted starting structures were relaxed again at a k-point where that band lies 0.44 eV higher. The lowest structure that kept those electrons localised wasn't the best at that charge back at the usual k-point. A DX centre isn't ruled out.", "These numbers aren't settled, and are only for information. With the Fermi level at the valence-band top, the formation energy came out at 2.40 eV at a charge of −1.", "The remaining notes are on the crystal's structure and ground state.", "At its size, the gap in r²SCAN is typically 20 to 40% too narrow, by our tests, and can be under half the real one."]}, "run_times": {"this_property": ["Our DFT code, r²SCAN single point (8 atoms, 75 k-points): 8 s on 4 vCPUs (AMD EPYC).", "Our DFT code, HSE06 single point with band energies (8 atoms, 5×5×5 k-mesh, bands at 4 k-points): 63 s on 16 vCPUs (AMD EPYC).", "Our DFT code, r²SCAN single point with band energies (8 atoms, 147 k-points, bands at 4 k-points): 8 s on 4 vCPUs (AMD EPYC).", "Our DFT code, r²SCAN DFPT Γ-point phonons, permittivity and Born charges with their ground state (8 atoms, 147 k-points, 8×8×8 k-mesh for the density and further k-points of its own for the field's response): 3.5 min on 4 vCPUs (Intel Xeon 6975P-C).", "pydefect, finite-size charge corrections, 11 runs: 2 s each on 4 vCPUs (Intel Xeon), summing to 22 s.", "Its runs, timed or not, include those on the perfect crystal, and any on an element, but not those behind its hull of competing phases."]}}